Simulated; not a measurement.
{"material": "amorphous Si₆₁Sr₂₁Ge₁₈ oxide", "family": "silicate glasses and oxynitrides", "design": {"base": "Si", "second": "Ge", "second_percent": 18, "third": "Sr", "third_percent": 21, "fourth": null, "fourth_percent": 0, "nitrogen": 0}, "nominal_atomic_percent": {"Ge": 6.45, "O": 64.16, "Si": 21.86, "Sr": 7.53}, "method": "One cell of this glass, which learned potentials quenched from the melt and DFT then relaxed. One cell's values scatter about the glass's. Springs kept the hot anions from pairing. So fast a quench leaves more disorder than a real glass has, and the composition may really crystallise or unmix. VASP then calculated the cells in r²SCAN+rVV10 at one k-point, without spin. A cell counts as relaxed if no force is over 0.15 eV/Å. A learned potential proposes how the ions follow a strain or a field, and directions in which it slides are pinned. That can leave one cell's modulus a fifth too high. The moduli are Voigt's averages, an upper bound. Neighbours are counted within 1.32 times the cation's usual distance to its three nearest anions, and their means are over the cations. The mean bond length averages each kind of bond's median. The formation energy is from the elements' crystals and molecules, whose runs had their own cutoff and k-meshes, with no correction. The electrons' responses are plain r²SCAN's. The spectrum is of independent electrons on a finer mesh, with the empty bands raised by HSE06's shift. Tauc's line is fitted where α is 30,000 to 200,000 per cm, and no gap is given where it ends well below the cells' lowest transitions. The index is at 633 nm, from ε∞ in a finite field, with that spectrum's dispersion.", "check_against_measurements": {"summary": "Against measurements on dense films and bulk glasses of oxides and oxynitrides, this method's mean error, and its root-mean-square error in a change, were: density 1% low and 5% (45 cases); Young's modulus 18% low and 21% (29 cases); index 1% high and 3% (34 cases); dielectric constant κ 3% low and 37% (76 cases); Tauc gap 13% low and 23% (31 cases, and 1 with no value). Over amorphous materials of all sorts, they were 1% high and 2% for 50 bond lengths, and 1% high and 13% for 53 coordination numbers. No formation energy or thermal conductivity was compared.", "properties": {"density": {"bar": "met", "least_change_taken_as_resolved": "12%"}, "Young's modulus": {"bar": "missed, with an error in a change of 21% (23% among films), against a bar of 11% and 64% for predicting no change", "least_change_taken_as_resolved": "26%"}, "refractive index": {"bar": "missed, with an error in a change of 4.1% among films, against a bar of 3.5% and 19% for predicting no change", "least_change_taken_as_resolved": "7%"}, "dielectric constant κ": {"bar": "missed, with an error in a change of 37% (45% among films), against a bar of 15% and 90% for predicting no change", "least_change_taken_as_resolved": "57%"}, "Tauc gap": {"bar": "missed, with an error in a change of 23%, against a bar of 9% and 39% for predicting no change", "least_change_taken_as_resolved": "26%"}, "mean bond length": {"bar": "missed, with an error in a change of 2.7% among films, against a bar of 2% and 22% for predicting no change", "least_change_taken_as_resolved": "4%"}, "mean coordination number": {"bar": "missed, with an error in a change of 13% (15% among films), against a bar of 10% and 69% for predicting no change", "least_change_taken_as_resolved": "17%"}}}, "atoms_in_the_cell": {"Ge": 6, "O": 64, "Si": 22, "Sr": 8}, "density_g_per_cm3": 3.06, "youngs_modulus_gpa": 56.468, "mean_coordination": 4.556, "mean_bond_length_angstrom": 1.96, "formation_energy_ev_per_atom": -2.831, "static_dielectric_constant": 6.252, "refractive_index": 1.568, "tauc_gap_ev": 5.482, "bulk_modulus_gpa": 36.929, "shear_modulus_gpa": 22.675, "electronic_dielectric_constant": 2.422, "hse06_gap_between_levels_at_gamma_ev": 4.715, "failures": [], "structure_from_the_learned_potential": {"cubic_cell_side_angstrom": 11.506, "positions_angstrom": {"Ge": [[10.183, 1.091, 4.895], [5.018, 4.01, 2.994], [7.808, 9.981, 11.292], [5.998, 9.31, 4.722], [8.482, 7.51, 1.358], [7.011, 2.601, 0.987]], "O": [[2.586, 2.696, 8.647], [9.098, 6.025, 0.496], [5.437, 8.314, 9.945], [3.079, 0.18, 7.833], [1.993, 3.392, 11.215], [2.858, 7.567, 8.451], [6.323, 10.472, 0.604], [4.203, 0.543, 10.648], [3.435, 4.33, 2.493], [10.031, 8.289, 1.794], [0.125, 10.27, 1.778], [9.943, 11.076, 8.291], [11.031, 1.171, 0.963], [1.695, 0.053, 0.055], [1.578, 0.82, 2.601], [2.579, 5.119, 9.255], [10.179, 1.886, 3.296], [4.677, 9.613, 5.821], [9.312, 10.485, 0.504], [5.211, 3.381, 4.628], [11.261, 1.825, 6.027], [2.681, 10.5, 4.194], [4.51, 3.724, 10.231], [11.055, 6.806, 4.509], [5.619, 5.695, 3.138], [6.699, 7.73, 4.693], [3.383, 6.998, 11.025], [3.282, 7.884, 4.346], [7.613, 10.715, 9.743], [10.485, 10.902, 4.92], [3.376, 9.618, 11.07], [5.821, 0.981, 5.579], [0.648, 8.944, 8.428], [8.452, 1.374, 5.406], [3.61, 2.271, 6.338], [3.815, 1.3, 3.867], [7.65, 4.19, 1.437], [7.366, 10.393, 5.058], [6.646, 2.269, 10.829], [0.878, 6.94, 10.066], [10.012, 5.04, 2.892], [0.727, 4.428, 4.23], [8.294, 1.47, 1.43], [6.755, 3.97, 8.856], [10.046, 3.423, 1.032], [2.158, 9.235, 6.401], [10.572, 5.082, 6.656], [9.973, 7.692, 9.167], [3.659, 11.151, 1.704], [0.951, 6.862, 6.763], [5.023, 8.24, 1.125], [7.516, 5.247, 5.008], [5.146, 1.845, 8.493], [7.501, 8.888, 2.207], [7.927, 8.194, 11.268], [8.044, 6.56, 2.782], [8.017, 6.447, 7.988], [5.367, 9.882, 3.186], [7.363, 0.013, 7.424], [9.922, 7.715, 6.53], [0.857, 6.036, 2.191], [8.16, 9.1, 7.802], [11.266, 9.09, 10.977], [5.617, 2.644, 2.013]], "Si": [[9.198, 4.752, 1.531], [7.283, 0.351, 5.837], [10.972, 6.507, 6.121], [3.007, 0.139, 3.105], [4.362, 8.34, 11.096], [1.695, 8.112, 7.461], [2.43, 6.624, 9.736], [3.606, 1.667, 7.896], [3.194, 9.24, 5.104], [11.47, 5.587, 3.429], [6.015, 9.388, 1.794], [4.627, 1.965, 5.098], [3.3, 11.202, 0.078], [9.824, 1.948, 1.719], [10.561, 9.5, 0.85], [6.949, 6.236, 3.956], [5.787, 2.935, 9.586], [2.883, 3.658, 9.978], [0.739, 0.196, 1.334], [11.406, 8.169, 9.682], [8.964, 7.695, 7.878], [8.452, 10.638, 8.311]], "Sr": [[9.437, 8.89, 4.271], [3.129, 6.705, 2.347], [5.072, 10.644, 8.887], [1.132, 3.741, 6.392], [6.839, 6.188, 9.971], [0.544, 11.259, 7.208], [8.248, 4.236, 6.889], [1.341, 3.462, 1.897]]}}, "structure_relaxed_by_dft": {"cubic_cell_side_angstrom": 11.467, "positions_angstrom": {"Ge": [[10.168, 1.118, 4.863], [4.976, 4.01, 2.987], [7.784, 9.987, 11.264], [5.992, 9.266, 4.728], [8.464, 7.496, 1.352], [6.974, 2.575, 0.991]], "O": [[2.555, 2.633, 8.628], [9.088, 6.02, 0.469], [5.434, 8.295, 9.918], [3.077, 0.123, 7.792], [1.908, 3.371, 11.162], [2.854, 7.537, 8.412], [6.313, 10.469, 0.645], [4.227, 0.447, 10.558], [3.407, 4.325, 2.428], [10.017, 8.262, 1.806], [0.159, 10.246, 1.778], [9.928, 11.048, 8.271], [11.0, 1.174, 0.92], [1.711, 0.069, 0.034], [1.582, 0.838, 2.581], [2.573, 5.071, 9.194], [10.194, 1.904, 3.258], [4.675, 9.59, 5.84], [9.297, 10.467, 0.526], [5.135, 3.416, 4.64], [11.241, 1.856, 6.003], [2.677, 10.478, 4.187], [4.455, 3.646, 10.233], [10.965, 6.806, 4.485], [5.587, 5.692, 3.135], [6.717, 7.693, 4.695], [3.401, 6.923, 10.975], [3.323, 7.865, 4.343], [7.59, 10.725, 9.716], [10.465, 10.883, 4.91], [3.307, 9.52, 11.071], [5.808, 1.002, 5.547], [0.639, 8.911, 8.402], [8.432, 1.404, 5.354], [3.567, 2.235, 6.318], [3.813, 1.307, 3.836], [7.595, 4.195, 1.366], [7.357, 10.37, 5.041], [6.601, 2.199, 10.804], [0.881, 6.896, 10.024], [9.987, 4.986, 2.87], [0.746, 4.47, 4.242], [8.261, 1.453, 1.448], [6.712, 3.953, 8.869], [9.982, 3.414, 0.982], [2.136, 9.206, 6.368], [10.512, 5.064, 6.636], [9.924, 7.665, 9.153], [3.656, 11.098, 1.687], [0.937, 6.839, 6.725], [5.018, 8.213, 1.133], [7.519, 5.186, 4.971], [5.123, 1.823, 8.451], [7.482, 8.85, 2.231], [7.911, 8.199, 11.227], [8.013, 6.494, 2.736], [7.961, 6.427, 7.966], [5.35, 9.863, 3.205], [7.355, 0.047, 7.389], [9.873, 7.706, 6.522], [0.829, 6.065, 2.171], [8.109, 9.089, 7.794], [11.244, 9.055, 10.953], [5.614, 2.618, 2.064]], "Si": [[9.15, 4.748, 1.508], [7.271, 0.375, 5.799], [10.91, 6.491, 6.096], [3.004, 0.145, 3.083], [4.352, 8.288, 11.066], [1.682, 8.085, 7.431], [2.434, 6.575, 9.689], [3.584, 1.619, 7.869], [3.198, 9.223, 5.1], [11.419, 5.596, 3.416], [6.0, 9.366, 1.813], [4.597, 1.971, 5.082], [3.301, 11.122, 0.055], [9.795, 1.945, 1.687], [10.543, 9.473, 0.865], [6.938, 6.198, 3.944], [5.748, 2.89, 9.57], [2.837, 3.611, 9.945], [0.754, 0.214, 1.308], [11.365, 8.133, 9.658], [8.91, 7.679, 7.864], [8.431, 10.628, 8.287]], "Sr": [[9.4, 8.887, 4.26], [3.102, 6.705, 2.34], [5.097, 10.542, 8.769], [1.138, 3.757, 6.415], [6.855, 6.144, 9.987], [0.546, 11.241, 7.166], [8.209, 4.198, 6.893], [1.286, 3.467, 1.895]]}}, "run_times": ["melt and quench on the learned potential PET-MAD-S 1.6 (with VASP's single points, to correct its pressure), 6 runs (100 to 101 atoms): 5,412 to 9,518 s each on 4 vCPUs (AMD EPYC).", "r²SCAN+rVV10 relaxation in VASP, 6 runs (100 to 101 atoms): 281 to 3,084 s each on 16 vCPUs (AMD EPYC, Intel Xeon).", "r²SCAN response to a field in VASP, 4 runs (100 to 101 atoms): 821 to 1,958 s each on 16 vCPUs (AMD EPYC, Intel Xeon).", "r²SCAN+rVV10 force constants in VASP, 4 runs (100 to 101 atoms): 883 to 1,599 s each on 16 vCPUs (AMD EPYC, Intel Xeon).", "r²SCAN+rVV10 elastic constants in VASP, 5 runs (100 to 101 atoms): 788 to 1,385 s each on 16 vCPUs (AMD EPYC).", "HSE06 levels in VASP, 4 runs (100 to 101 atoms): 141 to 215 s each on 16 vCPUs (AMD EPYC).", "r²SCAN optical spectrum in VASP, 4 runs (100 to 101 atoms): 395 to 768 s each on 16 vCPUs (AMD EPYC).", "r²SCAN response to a field in VASP (again, by damped steps, as the Born charges had missed their sum rule), 3 runs (100 to 101 atoms): 2,199 to 8,484 s each on 16 vCPUs (AMD EPYC).", "r²SCAN+rVV10 elastic constants in VASP, with no result: 982 s on 16 vCPUs (AMD EPYC)."]}